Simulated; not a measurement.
{"material": "amorphous SiO₂/largely crystalline HfO₂ with an oxide layer of 50% Eu and 50% Lu, at 10.9×10¹⁴ cations/cm²", "family": "thinner and thicker dipole layers between amorphous silica and largely crystalline hafnia", "design": {"dopant": "Eu", "codopant": "Lu", "share": 50, "cations": 12}, "added_cations_1e14_per_cm2": {"Eu": 5.44, "Lu": 5.44}, "method": "Learned potentials made this structure. NEP89 quenched the two films, and PET-MAD relaxed them, and then, with every mass set to 25 u, melted the middle of the stack at 5000 K, held it at 3200 K for 4.5 ps, cooled it to 1400 K in 9 ps and then to 100 K, and relaxed it. r²SCAN in VASP at 420 eV (PAW, Γ point, dipole correction) then relaxed it for up to 12 steps, towards 0.12 eV/Å. Atoms tagged 0 stayed where the potentials put them, and those tagged 2 moved as one body. A threshold shift is the vacuum step of a blank, which is the same stack with a layer of HfO₂, less this stack's. The learned potential is poor for open 4f shells, so it melted Y in place of Eu, and only the DFT relaxation tells the two apart. There Eu is trivalent, with its 4f electrons held in the core, so their levels are left out of the gap. Our DFT code has no PAW file of Eu, Gd or Yb with 4f in the core, so VASP calculated these cells. The undoped ones are our DFT code's. The blank's layer has as many cations as this one. What HSE06 adds to the blank is taken from a blank with eight. No cell was tested for whether bonds still join the silica to the hafnia.", "check_against_measurements": "At this dose the method failed its check. With La, Al and Y, mean shifts from the blank were 0.37 V off, where predicting no shift gives 0.29, though the three came out in the measured order. From the stack with no layer, which wasn't the check's zero, they were 0.20 V off. The measured values were interpolated or scaled from other doses, and the other elements and quantities are unchecked at this one. No measured shift was compared for Eu. No measured shift was compared for Lu.", "limits": "There is no silicon channel, gate metal or fixed charge, and the layer was put at the interface by hand. The potentials have no explicit long-range electrostatics. PET-MAD's energies favour large dipoles more than r²SCAN's do, so it probably exaggerates differences between layers. The slab's free faces can set its gap. The melt's height is fixed by an assumed volume for each oxide, which the added thickness mostly repeats.", "note": "This is one small glass. Its step scatters from glass to glass by 0.6 to 1.2 V, depending on the layer, so only the mean of many is a prediction. A state's shares are of its weight inside VASP's PAW spheres, and another division would give other shares.", "zero_of_the_shifts": "The blank only adds HfO₂ to HfO₂, which should shift nothing, yet its vacuum step lies 0.41 ± 0.05 V from that of the stack with no layer, for an unknown cause. So the zero of these shifts is unsure by about that much, and those from the blank were mostly more negative than the measured ones.", "threshold_shift_of_all_cells_V": {"mean": -0.545, "standard_error": 0.083, "cells": 128, "mean_from_the_stack_with_no_layer": -0.135}, "r2SCAN": {"vacuum_step_hafnia_less_silica_eV": -1.456, "slab_gap_eV": 3.661, "highest_filled_state_shares": {"O": 0.94, "Si": 0.0, "Hf": 0.05, "Lu": 0.01, "Eu": 0.01}, "lowest_empty_state_shares": {"O": 0.15, "Si": 0.0, "Hf": 0.85, "Lu": 0.0, "Eu": 0.0}, "threshold_shift_V": 0.756, "largest_force_left_eV_per_angstrom": 0.25, "dopants": {"Eu": {"effective_coordination_number": 5.41, "oxygen_bond_angstrom": 2.343, "share_of_its_oxygens_on_Si": 0.58, "share_of_its_oxygens_on_Hf": 0.42}, "Lu": {"effective_coordination_number": 5.22, "oxygen_bond_angstrom": 2.175, "share_of_its_oxygens_on_Si": 0.61, "share_of_its_oxygens_on_Hf": 0.39}}, "Si_O_Si_bridges": 36, "oxygens_on_one_Si": 24, "O_O_bonds": 0}, "structure_from_the_learned_potentials": {"cell_angstrom": [10.5, 10.5, 31.0], "elements": "O O O O O O Si Si O Si Si O Si Si O O O Si O O O O O Si O Si O O O O O O Si O O Si Si Si O Si O O O O Si O O O Si O O Si Si Si O Si O O O Si O Si O O O Si O O O Si O O O Hf O Hf O O Hf O O O O O Hf Hf O O O O O O Hf O Hf O O O O Hf O O O O O O Hf Hf Hf Hf O O Hf O O O Hf Hf O O O Hf O O O Hf Hf Hf O Hf O O O Hf Hf O O Hf O O O O O Hf O O O Lu O O O O Lu O Eu Lu Eu O O Lu Eu O Lu Lu O O O Eu O Eu Eu O O O", "tags": "010010110101110000001111100001100101110110010101000011100010001111111111211221122212122212112112111122211112121122222122212122222121121112112111111111111111111111111111111111", "positions_angstrom": [[6.141, 8.973, 7.587], [2.494, 9.545, 13.965], [9.391, 1.949, 9.347], [10.166, 5.298, 6.541], [0.866, 7.686, 10.137], [6.963, 2.756, 8.699], [8.355, 3.197, 9.435], [10.039, 7.343, 15.658], [1.742, 6.793, 5.769], [4.304, 10.432, 10.629], [8.683, 5.002, 7.147], [8.654, 0.368, 11.445], [8.815, 5.059, 14.16], [4.875, 7.004, 16.801], [5.403, 3.307, 6.742], [3.148, 7.397, 7.946], [1.824, 9.548, 8.27], [3.17, 6.574, 6.541], [3.683, 3.306, 8.719], [4.172, 9.455, 9.336], [5.895, 1.45, 19.421], [6.548, 1.44, 12.84], [1.385, 6.119, 12.314], [3.89, 3.0, 10.318], [5.482, 3.024, 14.695], [0.199, 6.823, 6.291], [8.494, 9.266, 6.863], [4.538, 7.1, 5.812], [6.724, 8.22, 5.292], [2.582, 3.165, 11.211], [8.729, 0.816, 14.077], [7.877, 6.436, 6.926], [0.592, 8.653, 8.857], [4.562, 6.848, 10.821], [10.077, 9.801, 9.34], [9.014, 0.4, 9.849], [0.326, 7.155, 11.594], [5.377, 2.742, 18.544], [7.638, 0.006, 9.101], [8.162, 5.297, 11.371], [6.346, 7.661, 16.515], [3.407, 5.007, 6.792], [8.854, 4.558, 8.72], [0.037, 8.433, 12.511], [5.357, 8.448, 6.23], [9.964, 4.053, 13.762], [4.016, 9.436, 6.572], [3.47, 9.769, 17.911], [8.147, 7.855, 6.081], [7.968, 3.675, 6.461], [6.979, 1.038, 6.754], [7.304, 10.127, 7.574], [2.69, 0.389, 13.036], [5.325, 5.603, 10.224], [9.241, 6.575, 14.464], [4.506, 4.257, 7.708], [0.11, 7.644, 7.693], [5.345, 5.358, 8.622], [6.068, 0.634, 15.264], [3.329, 9.028, 8.02], [9.567, 7.525, 5.313], [6.842, 2.643, 7.089], [8.238, 3.73, 10.963], [7.363, 9.304, 13.312], [2.927, 10.379, 11.518], [7.759, 0.325, 12.829], [4.994, 4.138, 10.888], [1.366, 1.3, 13.216], [6.913, 6.063, 10.65], [5.457, 1.524, 14.06], [9.466, 6.215, 11.293], [4.547, 1.51, 10.328], [10.423, 3.544, 25.707], [3.478, 8.582, 19.375], [9.176, 3.377, 17.392], [10.421, 10.235, 24.181], [5.172, 9.116, 23.894], [6.853, 5.034, 22.067], [5.204, 3.89, 21.497], [5.171, 6.394, 23.695], [5.172, 3.865, 23.885], [6.92, 3.545, 25.704], [8.528, 6.2, 19.351], [8.671, 9.12, 23.888], [5.46, 8.19, 21.954], [6.922, 4.983, 24.175], [10.424, 6.351, 25.646], [10.419, 1.101, 25.658], [0.555, 5.142, 19.012], [1.671, 9.115, 23.89], [1.752, 2.878, 19.906], [0.216, 2.122, 21.863], [1.671, 7.642, 25.278], [1.888, 9.921, 20.382], [1.959, 1.326, 21.309], [8.672, 3.87, 23.892], [3.282, 4.817, 14.109], [1.623, 3.58, 16.588], [4.397, 7.108, 18.351], [5.314, 0.811, 21.34], [5.179, 1.144, 23.697], [8.672, 6.397, 23.692], [3.419, 8.791, 25.708], [5.127, 9.33, 20.327], [1.052, 7.604, 15.178], [5.121, 7.036, 13.524], [8.556, 5.852, 21.301], [1.672, 2.396, 25.283], [8.708, 9.26, 21.126], [5.171, 7.644, 25.281], [10.344, 1.334, 18.554], [6.743, 9.938, 22.135], [10.424, 4.981, 24.175], [3.422, 6.348, 25.65], [1.676, 6.392, 23.692], [10.42, 8.792, 25.705], [3.422, 10.229, 24.18], [0.607, 3.272, 18.181], [6.921, 6.351, 25.649], [6.922, 8.793, 25.707], [8.673, 1.15, 23.697], [1.465, 8.426, 21.665], [1.674, 3.863, 23.888], [6.561, 2.36, 21.897], [3.423, 3.542, 25.705], [3.423, 4.981, 24.175], [8.671, 7.647, 25.277], [5.173, 2.397, 25.279], [3.424, 1.1, 25.65], [8.789, 2.425, 21.861], [1.668, 1.143, 23.7], [1.776, 7.24, 19.991], [7.352, 7.607, 21.429], [6.922, 10.235, 24.182], [10.051, 10.156, 17.545], [10.431, 9.806, 22.123], [5.332, 4.063, 19.529], [8.672, 2.397, 25.284], [3.496, 7.848, 21.704], [0.854, 8.539, 17.772], [6.926, 1.102, 25.657], [3.522, 10.497, 22.171], [10.055, 7.491, 21.135], [10.414, 7.144, 18.941], [4.1, 2.524, 17.656], [7.647, 5.258, 12.947], [3.702, 7.572, 15.828], [2.351, 9.222, 16.287], [9.195, 9.023, 19.186], [10.232, 4.938, 22.057], [3.88, 2.282, 21.315], [6.706, 3.046, 17.588], [5.652, 5.142, 14.231], [3.944, 1.254, 13.619], [7.842, 5.131, 17.59], [8.18, 1.882, 18.883], [1.575, 3.848, 12.936], [0.752, 0.142, 16.03], [9.307, 8.828, 15.753], [7.209, 9.353, 15.584], [0.102, 10.022, 13.989], [8.545, 3.579, 20.267], [6.086, 7.93, 11.931], [3.589, 3.748, 16.09], [7.746, 4.575, 15.311], [8.19, 0.457, 17.028], [3.55, 4.9, 22.041], [2.866, 7.102, 13.761], [5.487, 9.804, 11.482], [1.626, 4.852, 20.933], [7.841, 2.25, 15.707], [5.078, 5.398, 16.355], [8.497, 0.781, 20.734], [9.667, 6.519, 17.012]]}, "structure_after_r2SCAN": {"cell_angstrom": [10.5, 10.5, 31.0], "elements": "O O O O O O Si Si O Si Si O Si Si O O O Si O O O O O Si O Si O O O O O O Si O O Si Si Si O Si O O O O Si O O O Si O O Si Si Si O Si O O O Si O Si O O O Si O O O Si O O O Hf O Hf O O Hf O O O O O Hf Hf O O O O O O Hf O Hf O O O O Hf O O O O O O Hf Hf Hf Hf O O Hf O O O Hf Hf O O O Hf O O O Hf Hf Hf O Hf O O O Hf Hf O O Hf O O O O O Hf O O O Lu O O O O Lu O Eu Lu Eu O O Lu Eu O Lu Lu O O O Eu O Eu Eu O O O", "tags": "010010110101110000001111100001100101110110010101000011100010001111111111211221122212122212112112111122211112121122222122212122222121121112112111111111111111111111111111111111", "positions_angstrom": [[6.141, 8.973, 7.587], [2.742, 9.485, 13.995], [9.391, 1.949, 9.347], [10.166, 5.298, 6.541], [0.925, 7.636, 10.085], [6.963, 2.756, 8.699], [8.356, 3.191, 9.432], [10.248, 7.199, 15.642], [1.742, 6.793, 5.769], [4.422, 10.407, 10.618], [8.683, 5.002, 7.147], [8.73, 0.306, 11.427], [8.92, 4.971, 14.154], [5.06, 6.908, 16.791], [5.403, 3.307, 6.742], [3.148, 7.397, 7.946], [1.824, 9.548, 8.27], [3.17, 6.574, 6.541], [3.683, 3.306, 8.719], [4.172, 9.455, 9.336], [6.123, 1.347, 19.348], [6.699, 1.373, 12.855], [1.475, 5.943, 12.228], [3.959, 2.952, 10.303], [5.673, 2.987, 14.697], [0.199, 6.823, 6.291], [8.494, 9.266, 6.863], [4.538, 7.1, 5.812], [6.724, 8.22, 5.292], [2.674, 3.048, 11.235], [8.893, 0.668, 14.036], [7.877, 6.436, 6.926], [0.592, 8.653, 8.857], [4.614, 6.817, 10.901], [10.077, 9.801, 9.34], [9.024, 0.399, 9.833], [0.446, 7.017, 11.53], [5.64, 2.663, 18.483], [7.638, 0.006, 9.101], [8.221, 5.27, 11.354], [6.509, 7.613, 16.504], [3.407, 5.007, 6.792], [8.854, 4.558, 8.72], [0.228, 8.279, 12.48], [5.357, 8.448, 6.23], [9.919, 3.778, 13.841], [4.016, 9.436, 6.572], [3.69, 9.634, 17.856], [8.147, 7.855, 6.081], [7.968, 3.675, 6.461], [6.979, 1.038, 6.754], [7.304, 10.127, 7.574], [2.876, 0.342, 13.085], [5.353, 5.584, 10.235], [9.537, 6.419, 14.402], [4.506, 4.257, 7.708], [0.11, 7.644, 7.693], [5.345, 5.358, 8.622], [6.215, 0.53, 15.246], [3.329, 9.028, 8.02], [9.567, 7.525, 5.313], [6.842, 2.643, 7.089], [8.247, 3.7, 10.964], [7.479, 9.207, 13.296], [3.09, 10.352, 11.562], [7.875, 0.228, 12.819], [5.05, 4.102, 10.859], [1.527, 1.216, 13.261], [6.958, 6.03, 10.648], [5.623, 1.48, 14.089], [9.538, 6.158, 11.232], [4.659, 1.479, 10.282], [10.677, 3.476, 25.595], [3.679, 8.475, 19.334], [9.419, 3.207, 17.26], [10.675, 10.166, 24.07], [5.426, 9.048, 23.783], [7.121, 4.94, 21.974], [5.459, 3.801, 21.432], [5.425, 6.326, 23.583], [5.426, 3.796, 23.773], [7.173, 3.476, 25.593], [8.839, 6.093, 19.367], [8.925, 9.051, 23.777], [5.686, 8.143, 21.853], [7.175, 4.914, 24.064], [10.678, 6.282, 25.535], [10.673, 1.032, 25.547], [0.84, 4.902, 18.911], [1.924, 9.046, 23.778], [2.011, 2.51, 19.661], [0.546, 2.199, 21.719], [1.924, 7.574, 25.167], [2.138, 9.729, 20.317], [2.186, 1.126, 21.174], [8.926, 3.801, 23.781], [3.497, 4.755, 14.091], [1.834, 3.304, 16.394], [4.608, 6.984, 18.35], [5.555, 0.74, 21.241], [5.433, 1.075, 23.586], [8.925, 6.328, 23.581], [3.672, 8.722, 25.597], [5.344, 9.25, 20.239], [1.239, 7.552, 15.137], [5.342, 6.991, 13.531], [8.796, 5.882, 21.314], [1.925, 2.327, 25.172], [8.976, 9.2, 21.066], [5.425, 7.575, 25.17], [10.513, 1.154, 18.453], [6.977, 9.888, 22.037], [10.677, 4.912, 24.064], [3.676, 6.279, 25.539], [1.93, 6.323, 23.581], [10.674, 8.723, 25.594], [3.675, 10.16, 24.069], [0.824, 3.052, 18.018], [7.174, 6.282, 25.538], [7.176, 8.724, 25.596], [8.926, 1.081, 23.586], [1.701, 8.237, 21.623], [1.927, 3.794, 23.777], [6.811, 2.279, 21.79], [3.676, 3.473, 25.594], [3.676, 4.912, 24.064], [8.924, 7.578, 25.166], [5.427, 2.328, 25.168], [3.678, 1.031, 25.538], [9.056, 2.367, 21.717], [1.921, 1.074, 23.589], [1.996, 7.067, 19.972], [7.588, 7.571, 21.373], [7.176, 10.166, 24.071], [10.224, 9.957, 17.498], [10.733, 9.777, 22.022], [5.7, 3.987, 19.473], [8.926, 2.328, 25.172], [3.739, 7.776, 21.643], [1.08, 8.364, 17.748], [7.18, 1.034, 25.546], [3.786, 10.421, 22.07], [10.286, 7.433, 21.145], [10.705, 6.941, 18.898], [4.312, 2.543, 17.651], [7.771, 5.244, 12.945], [3.867, 7.431, 15.818], [2.547, 9.072, 16.264], [9.425, 8.875, 19.162], [10.414, 4.849, 21.979], [4.103, 2.211, 21.202], [6.957, 2.88, 17.509], [5.816, 5.114, 14.248], [4.098, 1.263, 13.647], [8.004, 4.979, 17.658], [8.395, 1.686, 18.766], [1.684, 3.673, 13.031], [0.949, -0.03, 16.036], [9.449, 8.647, 15.763], [7.375, 9.296, 15.606], [0.268, 9.87, 13.968], [8.79, 3.364, 20.066], [6.224, 7.893, 11.93], [3.812, 3.662, 16.032], [7.842, 4.609, 15.326], [8.394, 0.299, 16.961], [3.813, 4.812, 21.96], [3.043, 7.021, 13.63], [5.639, 9.753, 11.413], [1.825, 4.404, 20.9], [8.176, 2.227, 15.567], [5.287, 5.306, 16.36], [8.783, 0.693, 20.665], [9.932, 6.342, 16.986]]}, "run_times": ["melt and quench of 2 cells with the learned potential PET-MAD, 64 runs (174 atoms): 2,977 to 5,186 s each on 4 vCPUs (AMD EPYC, Intel Xeon).", "r²SCAN relaxation in VASP, 128 runs (174 atoms): 2,202 to 7,858 s each on 16 vCPUs (AMD EPYC, Intel Xeon).", "HSE06 single point in VASP, 4 runs (174 atoms): 1,638 to 2,605 s each on 16 vCPUs (AMD EPYC, Intel Xeon)."]}